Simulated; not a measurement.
{"formula": "TiSb2", "space_group": "I4/mcm", "property": "dilute substitutional solute", "of": {"solute": "Si"}, "method": {"name": "r²SCAN supercell, relaxed in a fixed cell and corrected for its strain", "program": "dft", "known_error": "In pure non-magnetic metals, plain r²SCAN missed 22 measured heats of solution by 0.13 eV on average and up to 0.5, 32 changes of volume by 0.6 Å³ and up to 3.8, with transition metals' the worst, and 18 bindings with a vacancy by 0.07 eV and up to 0.2, and all three heats at saturation were 0.3 to 0.7 eV too high; no compound was checked."}, "notes": ["One atom of Si took the place of one of Sb or Ti in a supercell of 48 atoms that repeats every 11.1 Å, and the atoms were relaxed in the fixed cell. Each of two unlike sites was calculated.", "The values leave out spin–orbit coupling."], "caution": "The crystal's structure or ground state is in some doubt; see the notes after the results.", "structure": {"cell": {"a": 6.695, "c": 5.804}, "sites": [["Ti", "4a", 0, 0, 0.25], ["Sb", "8h", 0.1518, 0.6518, 0]], "relaxed_in": "r²SCAN", "starting_structure": "a measured one from the Crystallography Open Database"}, "values": {"replaces": "Sb", "heat_of_solution_from_its_element_eV": 0.65, "chemical_potential_of_the_replaced_atom_for_that_heat_from_its_element_eV": -0.12, "heat_of_solution_at_saturation_eV": 1.11, "change_of_volume_Å3_per_solute_atom": -8.4}, "ground_state": {"method": "r²SCAN", "program": "dft", "energy_above_hull_meV_per_atom": 0, "magnetic_order": "none"}, "notes_on_the_results": {"notes": ["Its heat of solution on Sb is 0.65 eV, counted from Si (space group Fd-3m). That is for the growth of the host that favours the solute most, with a chemical potential, counted from the element at 0 K, of −0.12 eV for Sb, in equilibrium with solid TiSb from the Materials Project. The heat would be 1.66 eV on Ti, in the growth that favours each. So those differences needn't be site preferences. The Si prefers the site of Sb to that of Ti by 1.25 eV where the host is grown poorest in Sb, and the site of Sb to that of Ti by 0.89 eV where it is poorest in Ti. At saturation the heat on Sb is 1.11 eV, with chemical potentials, counted from the elements at 0 K, of −0.34 eV for Si and 0.00 eV for Sb, in equilibrium with elemental Sb and solid TiSi from the Materials Project. The higher the heat at saturation, the less dissolves.", "With the Si on Sb, relaxing moves the nearest atoms: 3 Sb by 0.05 to 0.16 Å inwards; 4 Ti by 0.04 Å inwards. The Si ends 0.02 Å off the site, and as nearest neighbours has 3 Sb at 2.73 to 3.38 Å and 4 Ti at 2.88 Å. By the cell's stress and the host's bulk modulus, each atom of Si would shrink the crystal by 8.4 Å³, or 39% of a mean atom's volume. For the fixed cell's strain, 0.01 eV has been taken off its energy there. This state has no moments, and no run started with one on the solute.", "On Ti the Si would change the volume by +6.2 Å³, and has 2 Ti at 2.60 Å and 8 Sb at 3.03 Å.", "No site between the atoms was calculated. Each cell was relaxed again after the Si had been pushed 0.3 Å off its place, so that no symmetry could hold it. That gained no more than 0.02 eV. A lower form may still have been missed. Zero-point motion and the entropy of vibrations are left out.", "The remaining notes are on the crystal's structure and ground state.", "Learned potentials relaxed some other structures of this formula and put them higher, and DFT didn't calculate them, so one may still be lower."]}, "run_times": {"this_property": ["Choice of a supercell: 2 s on 16 vCPUs (AMD EPYC).", "r²SCAN single point, 3 runs (6 atoms, 1,152 k-points): 14 to 17 s each on 4 vCPUs (AMD EPYC), summing to 47 s.", "r²SCAN single point, 4 runs (48 atoms): from 65 s (3×3×3 k-mesh, spin-polarised) to 93 s (144 k-points) on 16 vCPUs (AMD EPYC), summing to 5.0 min.", "r²SCAN relaxation in a fixed cell, 6 runs (48 atoms, 3×3×3 k-mesh): from 36 s (5 steps) to 2.4 min (8 steps) on 16 vCPUs, summing to 7.5 min.", "Together these used 3.4 vCPU-hours.", "Its runs, timed or not, include those on the perfect crystal, but not any shared ones behind its elements' energies and its competing phases."]}}